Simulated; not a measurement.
{"formula": "TlAg3Br2Cl6", "space_group": "C2/m", "property": "relaxed structure and formation energy", "method": {"name": "r²SCAN+rVV10", "program": "dft", "known_error": "On compounds with a large volume per atom in our tests, it missed measured formation enthalpies by 0.06 eV per atom and volumes by 1.7% on average. Its competing phases and elements may have used any of our builds. Put on one zero, their energies agreed within 0.13 meV per atom in nine of ten, but about one magnetic run in fifty ended in another state."}, "notes": ["The values with spin–orbit coupling rest on a further run, with no atom moved and the spins started along c. All the others leave it out.", "The hull is built from a list of measured and predicted phases of these elements, in the same method. Most of those were relaxed by a learned potential and then loosely by DFT, which in a few left the potential's cell as it was.", "In our tests the cohesive energies of 22 transition metals missed by 0.4 eV per atom on average, and a compound carries its elements' errors in proportion.", "Without spin–orbit coupling, which lowers free atoms of Tl, Pb, Bi and Po, the cohesive energy is too high.", "A label such as Ag1 counts that element's sites, in the structure's order.", "The formation energy is relative to hcp Tl, fcc Ag, solid Br₂ and Cl₂ molecules.", "Our list of phases has no other structure of this formula, so none was compared.", "Without a U, r²SCAN+rVV10 can turn an insulating oxide or halide with moments into a metal.", "r²SCAN+rVV10 can give a metal moments that are too large, or that the real one lacks, and can choose the wrong order."], "caution": "Some of these results are doubtful; see the notes after them.", "structure": {"cell": {"a": 13.128, "b": 7.701, "c": 5.859, "beta": 88.93}, "sites": [["Tl", "2a", 0, 0, 0], ["Ag", "2d", 0, 0.5, 0.5], ["Ag", "4e", 0.25, 0.25, 0], ["Br", "4i", 0.3266, 0, 0.2598], ["Cl", "4i", 0.1478, 0, 0.7333], ["Cl", "8j", 0.0905, 0.2554, 0.2436]], "relaxed_in": "r²SCAN+rVV10", "before_relaxation": {"source": "a calculated one from the Alexandria database", "space_group": "C2/m", "cell": {"a": 14.21, "b": 7.605, "c": 6.064, "beta": 94.88}, "sites": [["Tl", "2a", 0, 0, 0], ["Ag", "2d", 0, 0.5, 0.5], ["Ag", "4e", 0.25, 0.25, 0], ["Br", "4i", 0.3347, 0, 0.2619], ["Cl", "4i", 0.1689, 0, 0.7854], ["Cl", "8j", 0.079, 0.2416, 0.2563]]}}, "values": {"formation_energy_eV_per_atom": -0.642, "energy_above_hull_meV_per_atom": 19, "cohesive_energy_eV_per_atom": 2.53, "band_gap_eV": 0.0, "states_at_fermi_level_per_eV_per_atom": 0.15, "unenhanced_sommerfeld_coefficient_mJ_per_K2_per_mol_of_atoms": 0.35, "density_g_per_cm3": 5.05, "volume_Å3_per_atom": 24.68, "magnetic_order": "antiferromagnetic", "kind_of_order_is_decided_in_this_method": true, "net_moment_μB_per_formula_unit": 0.0, "formation_energy_with_spin_orbit_eV_per_atom": -0.634, "band_gap_with_spin_orbit_eV": 0.0, "states_at_fermi_level_with_spin_orbit_per_eV_per_atom": 0.15, "dimensions_of_bonding": 3, "is_polar": false, "nearest_neighbours_Å": {"Tl–Cl": 2.47, "Ag–Cl": 2.51, "Ag–Br": 2.66}, "neighbours": {"Tl": "6 Cl (2 at 2.47 and 4 at 2.72 Å)", "Ag1": "4 Cl at 2.67 Å and 2 Br at 2.70 Å [AgCl₄Br₂ octahedron, angles 86 to 94°]", "Ag2": "4 Cl (2 at 2.51 and 2 at 2.83 Å) and 2 Br at 2.66 Å [AgCl₄Br₂ octahedron, uneven bonds, angles 86 to 94°]", "Br": "3 Ag (2 at 2.66 and 1 at 2.70 Å)", "Cl1": "1 Tl at 2.47 Å and 2 Ag at 2.83 Å", "Cl2": "2 Ag at 2.51 and 2.67 Å and 1 Tl at 2.72 Å"}, "shortest_distances_of_other_pairs_Å": {"Tl–Ag": 3.8, "Ag–Ag": 3.85}, "lowest_mixture_of_other_formulas": [{"formula": "TlCl3", "space_group": "C2/m", "share_of_atoms": 0.333, "formation_energy_eV_per_atom": -0.939, "structure_is_from": "the Materials Project"}, {"formula": "Ag3Cl4", "space_group": "P-1", "share_of_atoms": 0.292, "formation_energy_eV_per_atom": -0.66, "structure_is_by_analogy": true}, {"formula": "Ag3Br2Cl2", "space_group": "P-1", "share_of_atoms": 0.292, "formation_energy_eV_per_atom": -0.531, "structure_is_from": "OQMD"}, {"formula": "Br2", "share_of_atoms": 0.083}], "energy_above_that_mixture_meV_per_atom": 19}, "notes_on_the_results": {"notes": ["DFT reaches this structure both by itself and after a learned potential has taken the relaxation's first steps. No distortion of lower symmetry was looked for, except any that an order of spins or orbitals brings, so the crystal may be unstable against one.", "The states at the Fermi level are averaged over about 0.1 eV. Its bands overlap so little that this average may be what gives it most of them, so they and the Sommerfeld coefficient are only rough.", "The crystal's relaxation moved far from the starting structure.", "Through its 6 Cl, Tl shares edges with 4 Ag, and corners with 4 Ag. Through its 2 Br and 4 Cl, Ag1 shares corners with 4 Tl and 8 Ag (Ag–Cl/Br–Ag 129 to 133°). Through its 2 Br and 4 Cl, Ag2 shares edges with 2 Tl and 2 Ag, and corners with 4 Ag (Ag–Cl/Br–Ag 129 to 133°).", "It has no gap, as the valence and conduction bands overlap, by at least 0.07 eV.", "With spin–orbit coupling it has no gap, as the valence and conduction bands overlap by at least 0.06 eV. Without it there is none, as they overlap by at least 0.07 eV. The two overlaps come from different k-points, so a change in them needn't all be the coupling's."]}, "run_times": {"relaxation_and_ground_state": ["The learned potential PET-MAD, first guess at the structure, which DFT may not use (12 atoms): 14 s on 4 vCPUs (AMD EPYC).", "r²SCAN+rVV10 single point, 3 runs (12 atoms): from 18 s (72 k-points, light settings) to 39 s (30 k-points, spin-polarised) on 4 vCPUs (Intel Xeon), summing to 79 s.", "r²SCAN+rVV10 single point, 18 runs (spin-polarised): from 6 s (12 atoms, 64 k-points, light settings) to 88 s (24 atoms, 150 k-points) on 16 vCPUs, summing to 6.7 min.", "r²SCAN+rVV10 relaxation, 4 runs (12 atoms): from 5 s (48 k-points, 2 steps) to 58 s (120 k-points, spin-polarised, 7 steps) on 16 vCPUs, summing to 96 s.", "r²SCAN+rVV10 single point with band energies, 2 runs (24 atoms, 150 k-points, spin-polarised): 76 s (bands at 25 k-points) and 2.5 min (bands at 144 k-points) on 16 vCPUs (Intel Xeon).", "r²SCAN+rVV10 single point with density of states (24 atoms, 36 k-points, 288-point k-mesh for the density of states, spin-polarised): 65 s on 16 vCPUs (Intel Xeon).", "r²SCAN+rVV10+SOC single point with density of states (24 atoms, 36 k-points, 288-point k-mesh for the density of states): 3.2 min on 16 vCPUs (Intel Xeon).", "r²SCAN+rVV10+SOC single point with band energies (24 atoms, 36 k-points, bands at 12 k-points): 79 s on 16 vCPUs (Intel Xeon).", "Together these used 4.8 vCPU-hours."]}}